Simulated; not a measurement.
{"formula": "Sr3SnS4", "space_group": "Pmm2", "property": "Raman spectrum", "method": {"name": "harmonic modes at Γ, from force constants by displacements in r²SCAN+rVV10, and Born charges and Raman tensors by perturbation theory in r²SCAN, with Placzek's formula for a powder's areas at 532 nm and 300 K, off resonance", "program": "The DFT code, with our own scripts for the modes, their symmetries and their areas", "known_error": "In our tests on 40 insulators, half of 110 measured Raman lines were met within 1.4%, and nine in ten within 7%; the line of largest area was the one that is measured strongest in 8 of 10 crystals (whose spectra we took from memory), and no efficiency was set against a measured one."}, "notes": ["Strongest means of largest area. Widths aren't calculated, and a narrow line may stand taller.", "Only a few kinds of bond are examined in naming a mode's motion, so it may also stretch others.", "Stability away from Γ wasn't calculated.", "The values leave out spin–orbit coupling."], "caution": "Some of these results are doubtful; see the notes after them.", "values": {"lines_allowed_by_symmetry": 21, "strongest_line_cm-1": 89, "strongest_line_percent_of_area": 45, "strongest_line_efficiency_1e-9_per_cm_per_sr": 19000, "total_efficiency_1e-9_per_cm_per_sr": 42000, "lines": [{"frequency_cm-1": 51, "symmetry": "A1", "area_percent_of_strongest": 1, "kinetic_energy_and_motion": "Sn 47%, S 27%, Sr 26%"}, {"frequency_cm-1": 52, "symmetry": "B1", "area_percent_of_strongest": 1, "kinetic_energy_and_motion": "Sn 45%, S 29%, Sr 26%"}, {"frequency_cm-1": 55, "symmetry": "B2", "area_percent_of_strongest": "<1", "kinetic_energy_and_motion": "Sr 76%, S 24%"}, {"frequency_cm-1": 57, "symmetry": "A2", "area_percent_of_strongest": "<1", "kinetic_energy_and_motion": "Sr 77%, S 23%"}, {"frequency_cm-1": 76, "symmetry": "B2", "area_percent_of_strongest": 44, "kinetic_energy_and_motion": "Sn 67%, S 25%; stretches Sn–S"}, {"frequency_cm-1": 78, "symmetry": "B1", "area_percent_of_strongest": 4, "kinetic_energy_and_motion": "Sr 76%, S 22%"}, {"frequency_cm-1": 80, "symmetry": "A1", "area_percent_of_strongest": 3, "kinetic_energy_and_motion": "Sr 78%, S 21%"}, {"frequency_cm-1": 89, "symmetry": "B1", "area_percent_of_strongest": 100, "kinetic_energy_and_motion": "S 70%, Sn 29%; stretches Sn–S"}, {"frequency_cm-1": 126, "symmetry": "B2", "area_percent_of_strongest": 10, "kinetic_energy_and_motion": "Sr 84%, S 15%"}, {"frequency_cm-1": 131, "symmetry": "A1", "area_percent_of_strongest": 4, "kinetic_energy_and_motion": "Sr 88%"}, {"frequency_cm-1": 156, "symmetry": "B2", "area_percent_of_strongest": 8, "kinetic_energy_and_motion": "S 54%, Sr 43%"}, {"frequency_cm-1": 159, "symmetry": "A1", "area_percent_of_strongest": 44, "kinetic_energy_and_motion": "S 71%, Sn 27%; stretches Sn–S"}, {"frequency_cm-1": 200, "symmetry": "B1", "area_percent_of_strongest": "<1", "kinetic_energy_and_motion": "S 75%, Sr 25%"}, {"frequency_cm-1": 201, "symmetry": "A1", "area_percent_of_strongest": "<1", "kinetic_energy_and_motion": "S 75%, Sr 25%"}, {"frequency_cm-1": 203, "symmetry": "B2", "area_percent_of_strongest": "<1", "kinetic_energy_and_motion": "S 77%, Sr 23%"}, {"frequency_cm-1": 204, "symmetry": "A2", "area_percent_of_strongest": "<1", "kinetic_energy_and_motion": "S 77%, Sr 23%"}, {"frequency_cm-1": 207, "symmetry": "B1", "area_percent_of_strongest": "<1", "kinetic_energy_and_motion": "S 80%, Sr 20%"}, {"frequency_cm-1": 209, "symmetry": "A1", "area_percent_of_strongest": "<1", "kinetic_energy_and_motion": "S 80%, Sr 20%"}, {"frequency_cm-1": 220, "symmetry": "B2", "area_percent_of_strongest": "<1", "kinetic_energy_and_motion": "S 91%"}, {"frequency_cm-1": 240, "symmetry": "A1", "area_percent_of_strongest": "<1", "kinetic_energy_and_motion": "S 89%; stretches Sn–S"}, {"frequency_cm-1": 256, "symmetry": "B2", "area_percent_of_strongest": "<1", "kinetic_energy_and_motion": "S 90%"}], "optical_modes_by_where_symmetry_allows_them": {"Raman": "2A2", "Raman and infrared": "7A1 + 5B1 + 7B2"}, "mean_electronic_permittivity": 6.67}, "structure": {"cell": {"a": 4.207, "b": 11.939, "c": 4.259}, "sites": [["Sr", "1a", 0, 0, 0], ["Sr", "2h", 0.5, 0.2536, 0.4984], ["Sn", "1b", 0, 0.5, 0.0011], ["S", "1c", 0.5, 0, 0.4997], ["S", "1d", 0.5, 0.5, 0.4058], ["S", "2g", 0, 0.252, 0.0009]], "relaxed_in": "r²SCAN+rVV10", "starting_structure": "a calculated one from the Open Quantum Materials Database"}, "ground_state": {"method": "r²SCAN+rVV10", "program": "dft", "energy_above_hull_meV_per_atom": 28, "magnetic_order": "none"}, "notes_on_the_results": {"notes": ["In the vibration at 89 cm⁻¹, with the largest move of an atom taken as 0.1 Å, the first-order changes of length include −0.10 to +0.10 Å for Sn–S (2.72 to 2.96 Å long, and changing most at 2.72).", "For the three strongest lines, the sites with at least 15% of the kinetic energy are: S2 (70%) and Sn (29%) in the B1 line at 89 cm⁻¹; S2 (70%) and Sn (27%) in the A1 line at 159 cm⁻¹; Sn (67%) and S3 (15%) in the B2 line at 76 cm⁻¹. An element's sites are numbered in the structure's order.", "With a least direct gap of only 0.90 eV in r²SCAN+rVV10, the Raman strengths are rough, and in our test a gap of 1.2 eV gave ZnO the wrong strongest line. They grow fast as a gap narrows, so any error in the gap shows in them, and a laser of 2.33 eV that is near the real gap, or above it, gives other strengths, by resonance.", "Polar modes are given at their transverse frequencies, with only the Raman area that is scattered within about 15 cm⁻¹ of those. Their longitudinal and oblique waves scatter at other frequencies, up to 286 cm⁻¹, and are left out of the lines, the total and the shares.", "The remaining notes are on the crystal's structure and ground state.", "At its size, the gap in r²SCAN+rVV10 is typically 20 to 40% too narrow, by our tests, and can be under half the real one."]}, "run_times": {"this_property": ["r²SCAN+rVV10 finite-difference Γ-point phonons with their ground state (8 atoms, 120 k-points): 53 s on 16 vCPUs (Intel Xeon).", "r²SCAN DFPT permittivity and Born charges with their ground state (8 atoms, 120 k-points, 200-point k-mesh for the density and further k-points of its own for the field's response): 62 s on 16 vCPUs (Intel Xeon).", "r²SCAN DFPT Raman tensors and χ⁽²⁾ with their ground state (8 atoms, 72 k-points, 624-point k-mesh for the density and further k-points of its own for the field's response): 14 min on 16 vCPUs (Intel Xeon).", "Together these used 4.2 vCPU-hours."]}}